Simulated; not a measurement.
{"series": "The ions of HfI₂₋ₙ(NMe2)ₙ, in the gas", "what_changes": "the number of I ligands that NMe2 replaces, n", "about": "These values are gathered from the members' own records, and the series may have further members that aren't given here. A pair of members is compared in the methods that have both. The methods disagree on it if two put it in opposite orders, each by more than any stated margin, and it's otherwise too close to tell if one is within that margin. Signs are counted likewise. A percentage is null where the mean size is within the margin. Agreement between methods doesn't show that they're right.", "quantities": [{"quantity": "the vertical ionisation energy, in eV", "methods_and_checks": ["Single points in PySCF, in a triple-zeta basis with diffuse functions (quadruple zeta for CCSD(T)), on ωB97X-D3(BJ) structures, with a shared spin–orbit shift and, unless the value is vertical, zero-point energy. A member may never have been made. The check that follows covers only the members that are marked as within it. On 24 measured vertical ionisation energies of transition metals' compounds (d⁰ and d¹⁰ halides and oxides, metallocenes and two carbonyls), ωB97M-V is off by a mean of 0.22 eV (2.3%), which passes the limit of 5% that was set beforehand, as do its trends."], "members": [{"member": "HfI2", "note": "In ωB97M-V, HfI2 is a mixture of spins (⟨S²⟩ is 0.25, against 0.00 for a pure singlet), and no energy is corrected for that.", "ωB97M-V": 7.87, "PBE0-D3(BJ)": 7.62, "r²SCAN-D4": 7.75, "B2GP-PLYP-D3(BJ)": 7.53, "CCSD(T)": 7.64}, {"member": "HfI(NMe2)", "ωB97M-V": 6.82, "PBE0-D3(BJ)": 6.6, "r²SCAN-D4": 6.62, "B2GP-PLYP-D3(BJ)": 6.61, "CCSD(T)": 6.81}, {"member": "Hf(NMe2)2", "ωB97M-V": 6.07, "PBE0-D3(BJ)": 5.8, "r²SCAN-D4": 5.65, "B2GP-PLYP-D3(BJ)": 5.89, "CCSD(T)": 6.1}], "agreement": {"margin": 0.05, "all methods": {"on_each_member's_sign": {"agree": 3, "disagree": 0}, "on_each_pair's_order": {"agree": 3, "disagree": 0}}, "PBE0-D3(BJ) against ωB97M-V": {"on_each_member's_sign": {"agree": 3, "disagree": 0}, "on_each_pair's_order": {"agree": 3, "disagree": 0}, "mean_difference": -0.247, "mean_absolute_difference_as_percent_of_the_mean_size": 3.6, "mean_absolute_difference_in_changes_between_members_as_percent_of_their_mean_size": 2.8}, "r²SCAN-D4 against ωB97M-V": {"on_each_member's_sign": {"agree": 3, "disagree": 0}, "on_each_pair's_order": {"agree": 3, "disagree": 0}, "mean_difference": -0.247, "mean_absolute_difference_as_percent_of_the_mean_size": 3.6, "mean_absolute_difference_in_changes_between_members_as_percent_of_their_mean_size": 16.7}, "B2GP-PLYP-D3(BJ) against ωB97M-V": {"on_each_member's_sign": {"agree": 3, "disagree": 0}, "on_each_pair's_order": {"agree": 3, "disagree": 0}, "mean_difference": -0.243, "mean_absolute_difference_as_percent_of_the_mean_size": 3.5, "mean_absolute_difference_in_changes_between_members_as_percent_of_their_mean_size": 8.9}, "CCSD(T) against ωB97M-V": {"on_each_member's_sign": {"agree": 3, "disagree": 0}, "on_each_pair's_order": {"agree": 3, "disagree": 0}, "mean_difference": -0.07, "mean_absolute_difference_as_percent_of_the_mean_size": 1.3, "mean_absolute_difference_in_changes_between_members_as_percent_of_their_mean_size": 14.4}}}, {"quantity": "the adiabatic ionisation energy, in eV", "methods_and_checks": ["Single points in PySCF, in a triple-zeta basis with diffuse functions (quadruple zeta for CCSD(T)), on ωB97X-D3(BJ) structures, with a shared spin–orbit shift and, unless the value is vertical, zero-point energy. A member may never have been made. Each ion has the lowest form that any start reached. Other isomers weren't searched for, and may lie lower. The check that follows covers only the members that are marked as within it. On 23 measured adiabatic ionisation energies of transition metals' compounds (small oxides, carbonyls, Cp compounds and three monofluorides), ωB97M-V is off by a mean of 0.22 eV (2.9%), which passes the limit of 5% that was set beforehand, as do its trends."], "members": [{"member": "HfI2", "note": "In ωB97M-V, HfI2 is a mixture of spins (⟨S²⟩ is 0.25, against 0.00 for a pure singlet), and no energy is corrected for that.", "ωB97M-V": 7.43, "PBE0-D3(BJ)": 7.12, "r²SCAN-D4": 7.08, "B2GP-PLYP-D3(BJ)": 7.11, "CCSD(T)": 7.28}, {"member": "HfI(NMe2)", "ωB97M-V": 6.57, "PBE0-D3(BJ)": 6.33, "r²SCAN-D4": 6.28, "B2GP-PLYP-D3(BJ)": 6.36, "CCSD(T)": 6.6}, {"member": "Hf(NMe2)2", "ωB97M-V": 5.87, "PBE0-D3(BJ)": 5.61, "r²SCAN-D4": 5.44, "B2GP-PLYP-D3(BJ)": 5.72, "CCSD(T)": 5.95}], "agreement": {"margin": 0.05, "all methods": {"on_each_member's_sign": {"agree": 3, "disagree": 0}, "on_each_pair's_order": {"agree": 3, "disagree": 0}}, "PBE0-D3(BJ) against ωB97M-V": {"on_each_member's_sign": {"agree": 3, "disagree": 0}, "on_each_pair's_order": {"agree": 3, "disagree": 0}, "mean_difference": -0.27, "mean_absolute_difference_as_percent_of_the_mean_size": 4.1, "mean_absolute_difference_in_changes_between_members_as_percent_of_their_mean_size": 4.5}, "r²SCAN-D4 against ωB97M-V": {"on_each_member's_sign": {"agree": 3, "disagree": 0}, "on_each_pair's_order": {"agree": 3, "disagree": 0}, "mean_difference": -0.357, "mean_absolute_difference_as_percent_of_the_mean_size": 5.4, "mean_absolute_difference_in_changes_between_members_as_percent_of_their_mean_size": 9.0}, "B2GP-PLYP-D3(BJ) against ωB97M-V": {"on_each_member's_sign": {"agree": 3, "disagree": 0}, "on_each_pair's_order": {"agree": 3, "disagree": 0}, "mean_difference": -0.227, "mean_absolute_difference_as_percent_of_the_mean_size": 3.4, "mean_absolute_difference_in_changes_between_members_as_percent_of_their_mean_size": 10.9}, "CCSD(T) against ωB97M-V": {"on_each_member's_sign": {"agree": 3, "disagree": 0}, "on_each_pair's_order": {"agree": 3, "disagree": 0}, "mean_difference": -0.0133, "mean_absolute_difference_as_percent_of_the_mean_size": 1.3, "mean_absolute_difference_in_changes_between_members_as_percent_of_their_mean_size": 14.7}}}, {"quantity": "the adiabatic electron affinity, in eV", "methods_and_checks": ["Single points in PySCF, in a triple-zeta basis with diffuse functions (quadruple zeta for CCSD(T)), on ωB97X-D3(BJ) structures, with a shared spin–orbit shift and, unless the value is vertical, zero-point energy. A member may never have been made. Each ion has the lowest form that any start reached. Other isomers weren't searched for, and may lie lower. The check that follows covers only the members that are marked as within it. On 36 measured adiabatic electron affinities of transition metals' compounds (mostly oxides and carbonyls, with only two halides), ωB97M-V is off by a mean of 0.20 eV (9.8%), which passes the limit of 12% that was set beforehand, as do its trends."], "members": [{"member": "HfI2", "note": "In ωB97M-V, HfI2 is a mixture of spins (⟨S²⟩ is 0.25, against 0.00 for a pure singlet), and no energy is corrected for that.", "ωB97M-V": 1.47, "PBE0-D3(BJ)": 1.43, "r²SCAN-D4": 1.37, "B2GP-PLYP-D3(BJ)": 1.51, "CCSD(T)": 1.53}, {"member": "HfI(NMe2)", "ωB97M-V": 0.77, "PBE0-D3(BJ)": 0.77, "r²SCAN-D4": 0.76, "B2GP-PLYP-D3(BJ)": 0.75, "CCSD(T)": 0.74}, {"member": "Hf(NMe2)2", "note": "In ωB97M-V the anion lies above the neutral and a free electron, so it's at best metastable. Hf(NMe2)2⁻ holds its electron so weakly that more diffuse functions might bind it markedly more.", "ωB97M-V": -0.09, "PBE0-D3(BJ)": 0.09, "r²SCAN-D4": 0.25, "B2GP-PLYP-D3(BJ)": -0.06, "CCSD(T)": -0.06}], "agreement": {"margin": 0.05, "all methods": {"on_each_member's_sign": {"agree": 2, "disagree": 1}, "on_each_pair's_order": {"agree": 3, "disagree": 0}}, "PBE0-D3(BJ) against ωB97M-V": {"on_each_member's_sign": {"agree": 2, "disagree": 1}, "on_each_pair's_order": {"agree": 3, "disagree": 0}, "mean_difference": 0.0467, "mean_absolute_difference_as_percent_of_the_mean_size": 9.4, "mean_absolute_difference_in_changes_between_members_as_percent_of_their_mean_size": 14.1}, "r²SCAN-D4 against ωB97M-V": {"on_each_member's_sign": {"agree": 2, "disagree": 1}, "on_each_pair's_order": {"agree": 3, "disagree": 0}, "mean_difference": 0.0767, "mean_absolute_difference_as_percent_of_the_mean_size": 19.3, "mean_absolute_difference_in_changes_between_members_as_percent_of_their_mean_size": 28.2}, "B2GP-PLYP-D3(BJ) against ωB97M-V": {"on_each_member's_sign": {"agree": 3, "disagree": 0}, "on_each_pair's_order": {"agree": 3, "disagree": 0}, "mean_difference": 0.0167, "mean_absolute_difference_as_percent_of_the_mean_size": 3.9, "mean_absolute_difference_in_changes_between_members_as_percent_of_their_mean_size": 3.8}, "CCSD(T) against ωB97M-V": {"on_each_member's_sign": {"agree": 3, "disagree": 0}, "on_each_pair's_order": {"agree": 3, "disagree": 0}, "mean_difference": 0.02, "mean_absolute_difference_as_percent_of_the_mean_size": 5.2, "mean_absolute_difference_in_changes_between_members_as_percent_of_their_mean_size": 5.8}}}, {"quantity": "the peak of the total cross section for ionisation by electrons, in Å²", "methods_and_checks": ["The binary-encounter-Bethe (BEB) model, on PySCF's Hartree–Fock orbitals with its threshold moved to DFT's ionisation energy, or on G₀W₀'s levels from ωB97X-D3(BJ). Both have core potentials beyond Ne. On 1 measured peak cross section of a transition metal's compound, BEB on Hartree–Fock's levels is off by 0.30 Å² (2.0%), but that is too few to judge."], "members": [{"member": "HfI2", "note": "In ωB97M-V, HfI2 is a mixture of spins (⟨S²⟩ is 0.25, against 0.00 for a pure singlet), and no energy is corrected for that.", "BEB on Hartree–Fock's levels": 15.6, "BEB on G₀W₀'s levels": 16.8}, {"member": "HfI(NMe2)", "BEB on Hartree–Fock's levels": 17.9, "BEB on G₀W₀'s levels": 20.1}, {"member": "Hf(NMe2)2", "BEB on Hartree–Fock's levels": 21.1, "BEB on G₀W₀'s levels": 24.0}], "agreement": {"BEB on G₀W₀'s levels against BEB on Hartree–Fock's levels": {"on_each_member's_sign": {"agree": 3, "disagree": 0}, "on_each_pair's_order": {"agree": 3, "disagree": 0}, "mean_difference": 2.1, "mean_absolute_difference_as_percent_of_the_mean_size": 11.5, "mean_absolute_difference_in_changes_between_members_as_percent_of_their_mean_size": 30.9}}}, {"quantity": "the mean static electronic polarisability, in Å³", "methods_and_checks": ["ωB97M-V without its VV10 term, in PySCF, with all electrons in x2c-TZVPPall and diffuse functions. The polarisability is the electronic part alone, from the dipole in small static fields. The check that follows covers only the members that are marked as within it. On 16 measured polarisabilities (of hydrides, halides, three metallocenes and OsO4), ωB97M-V is off by a mean of 0.31 Å³ (3.6%), which passes the limit of 6% that was set beforehand, as do its trends."], "members": [{"member": "HfI2", "note": "In ωB97M-V, HfI2 is a mixture of spins (⟨S²⟩ is 0.25, against 0.00 for a pure singlet), and no energy is corrected for that.", "ωB97M-V": 18.4}, {"member": "HfI(NMe2)", "ωB97M-V": 20.4}, {"member": "Hf(NMe2)2", "ωB97M-V": 22.2}]}]}